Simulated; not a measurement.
{"formula": "La2Cu2O2TeSe", "space_group": "P4mm", "property": "orbital make-up of the electronic states", "method": {"name": "r²SCAN, with Löwdin's projections of the states", "program": "our DFT code", "known_error": "In our tests on 61 crystals, our DFT code and VASP agreed within 0.05 eV on a centre and 1 point on a share nine times in ten, but another choice of orbitals often changes a share by 10 to 60% of itself, and typically moves a centre by 0.1 eV, or by 0.3 for an early metal's d and 0.7 for a metal's p."}, "notes": ["Our DFT code projects the states on free atoms' orbitals, made orthogonal by Löwdin's method, and our own script averages over energy, so counts and shares are approximate.", "A shell's centre is the mean energy of the middle 80% of its filled states, over all its element's atoms, and its marks are the means around their 10% and 90% points. Its count includes its share of the bonds, so a formally empty shell has one too.", "What a shell has below the lowest energy that is counted, as in the 2s bands of N, O and F, is left out, so its count can be short.", "Energies are from the valence-band top, and states are counted down to −12 eV, or −17 for Te 5s. A shell may have gaps between its marks, so its centre is a mean and needn't be a level. Weight in a distant band can pull a mark far out, and the centre too.", "The shares of the highest filled and the lowest empty state are means over any states that are degenerate with them. Those within 0.3 eV can differ, since a flatter band nearby can outweigh that state.", "The rest of the states lies in shells that aren't named, such as most elements' outer s, or in no orbital, as between the atoms. Most metals' empty p shells aren't projected on, so their neighbours' counts and shares take in part of that weight.", "The d shell of La is wide enough to take in part of the neighbours' states, so its weight in the filled states can be too high.", "The f shell of La is empty in the free atom, so its count is mixed in from other states, and its weight in the filled states depends much on the projection.", "r²SCAN puts the empty f levels of La too low, so their share of the lowest empty states can be too high.", "These states are calculated without spin–orbit coupling, which would split Se 4p and Te 5p.", "The remaining notes are on the crystal's structure and ground state.", "r²SCAN binds monovalent Cu in oxides too weakly against divalent Cu and the metal, by about 0.1 eV for each Cu atom in our test against measurement. So it makes Cu₂O unstable against CuO and Cu, though the real one is stable.", "r²SCAN puts Cu's and Ag's filled d levels too high, so such a compound's gap is typically 0.6 to 1.1 eV too narrow, and can close.", "With spin–orbit coupling a gap in r²SCAN is usually too narrow, so it needn't be nearer the real one than the gap without."], "values": {"filled_shells": {"La 5d": {"electrons_per_atom": 1.3, "centre_eV": -4.23, "lower_mark_eV": -5.6, "upper_mark_eV": -2.0}, "La 4f": {"electrons_per_atom": 0.2, "centre_eV": -3.24, "lower_mark_eV": -4.5, "upper_mark_eV": -0.9}, "Cu 3d": {"electrons_per_atom": 9.8, "centre_eV": -2.33, "lower_mark_eV": -3.8, "upper_mark_eV": -1.1}, "O 2p": {"electrons_per_atom": 4.7, "centre_eV": -3.92, "lower_mark_eV": -4.7, "upper_mark_eV": -3.0}, "Te 5s": {"electrons_per_atom": 1.7, "centre_eV": -11.7, "lower_mark_eV": -12.0, "upper_mark_eV": -8.9}, "Te 5p": {"electrons_per_atom": 4.8, "centre_eV": -3.19, "lower_mark_eV": -5.3, "upper_mark_eV": -0.7}, "Se 4p": {"electrons_per_atom": 4.8, "centre_eV": -3.83, "lower_mark_eV": -5.6, "upper_mark_eV": -1.0}}, "shares_within_0.3_eV_of_the_valence_band_top_percent": {"Te 5p": 36, "Cu 3d": 36, "Se 4p": 18, "La 5d": 4, "O 2p": 2, "La 4f": 2, "the rest": 2}, "shares_within_0.3_eV_of_the_conduction_band_bottom_percent": {"La 5d": 34, "La 4f": 31, "Cu 3d": 3, "Se 4p": 1, "O 2p": 1, "Te 5p": 1, "the rest": 29}, "shares_of_the_highest_filled_state_percent": {"Te 5p": 38, "Cu 3d": 34, "Se 4p": 20, "O 2p": 4, "La 5d": 3, "La 4f": 1, "the rest": 1}, "shares_of_the_lowest_empty_state_percent": {"La 5d": 35, "La 4f": 27, "Cu 3d": 4, "the rest": 33}}, "structure": {"cell": {"a": 4.117, "c": 9.111}, "sites": [["La", "1a", 0, 0, 0], ["La", "1b", 0.5, 0.5, 0.2658], ["Cu", "2c", 0.5, 0, 0.6597], ["O", "2c", 0.5, 0, 0.134], ["Te", "1a", 0, 0, 0.4768], ["Se", "1b", 0.5, 0.5, 0.8172]], "relaxed_in": "r²SCAN", "starting_structure": "a calculated one from the Open Quantum Materials Database"}, "ground_state": {"method": "r²SCAN", "program": "our DFT code", "energy_above_hull_meV_per_atom": 9, "magnetic_order": "none"}, "run_times": {"this_property": ["Our DFT code, r²SCAN single point with density of states (8 atoms, 108 k-points, 1,176-point k-mesh for the density of states): 12 s on 16 vCPUs (AMD EPYC)."]}}